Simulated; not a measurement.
{"formula": "Ag2PO3F", "space_group": "C2/c", "property": "infrared spectrum", "method": {"name": "r²SCAN, from the harmonic vibrations at Γ and the Born charges", "program": "dft", "known_error": "In our tests of r²SCAN on 200 measured infrared and Raman lines of 41 crystals, half of the frequencies were within 1.6% and nine in ten within 7%, soft ones worst, but no intensity was compared with a measurement."}, "notes": ["By symmetry, the optical modes are 19Ag + 20Bg, seen in Raman spectra alone; and 21Au + 21Bu, seen in infrared spectra alone.", "Only a few kinds of bond are examined in naming a mode's motion, so it may also stretch others.", "The lines are at their harmonic, transverse frequencies. Stability away from Γ wasn't calculated. Intensities are areas, averaged over directions and for a mole of the formula as it's written. A relative one has the largest as 100, and is null where symmetry forbids the line. Brackets give the direction of the field that is absorbed. Only the main shares of the kinetic energy are given.", "The remaining notes are on the crystal's structure and ground state.", "r²SCAN puts Cu's and Ag's filled d levels too high, so such a compound's gap is typically 0.8 to 1.5 eV too narrow, and can close."], "values": {"infrared_active_lines": 42, "strongest_line_cm-1": 1081, "its_intensity_km_per_mol": 644, "total_intensity_km_per_mol": 3159, "highest_polar_longitudinal_frequency_cm-1": 1148, "lines": [{"frequency_cm-1": 27, "symmetry": "Bu (⊥ b)", "relative_intensity": 0, "raman_active": false, "kinetic_energy": "Ag 66%"}, {"frequency_cm-1": 28, "symmetry": "Bg", "relative_intensity": null, "raman_active": true, "kinetic_energy": "Ag 80%"}, {"frequency_cm-1": 30, "symmetry": "Ag", "relative_intensity": null, "raman_active": true, "kinetic_energy": "Ag 79%"}, {"frequency_cm-1": 33, "symmetry": "Au (∥ b)", "relative_intensity": 0, "raman_active": false, "kinetic_energy": "Ag 72%"}, {"frequency_cm-1": 45, "symmetry": "Bu (⊥ b)", "relative_intensity": 0, "raman_active": false, "kinetic_energy": "Ag 87%"}, {"frequency_cm-1": 47, "symmetry": "Au (∥ b)", "relative_intensity": 0, "raman_active": false, "kinetic_energy": "Ag 93%"}, {"frequency_cm-1": 49, "symmetry": "Ag", "relative_intensity": null, "raman_active": true, "kinetic_energy": "Ag 83%"}, {"frequency_cm-1": 51, "symmetry": "Bg", "relative_intensity": null, "raman_active": true, "kinetic_energy": "Ag 63%, O 22%"}, {"frequency_cm-1": 56, "symmetry": "Bg", "relative_intensity": null, "raman_active": true, "kinetic_energy": "Ag 82%"}, {"frequency_cm-1": 58, "symmetry": "Au (∥ b)", "relative_intensity": 0, "raman_active": false, "kinetic_energy": "Ag 77%"}, {"frequency_cm-1": 62, "symmetry": "Ag", "relative_intensity": null, "raman_active": true, "kinetic_energy": "Ag 74%"}, {"frequency_cm-1": 64, "symmetry": "Bu (⊥ b)", "relative_intensity": 1, "raman_active": false, "kinetic_energy": "Ag 91%"}, {"frequency_cm-1": 65, "symmetry": "Bg", "relative_intensity": null, "raman_active": true, "kinetic_energy": "Ag 86%"}, {"frequency_cm-1": 67, "symmetry": "Au (∥ b)", "relative_intensity": 0, "raman_active": false, "kinetic_energy": "Ag 90%"}, {"frequency_cm-1": 67, "symmetry": "Ag", "relative_intensity": null, "raman_active": true, "kinetic_energy": "Ag 76%"}, {"frequency_cm-1": 69, "symmetry": "Bu (⊥ b)", "relative_intensity": 2, "raman_active": false, "kinetic_energy": "Ag 79%"}, {"frequency_cm-1": 72, "symmetry": "Bu (⊥ b)", "relative_intensity": 0, "raman_active": false, "kinetic_energy": "Ag 80%"}, {"frequency_cm-1": 80, "symmetry": "Bg", "relative_intensity": null, "raman_active": true, "kinetic_energy": "Ag 77%"}, {"frequency_cm-1": 85, "symmetry": "Au (∥ b)", "relative_intensity": 2, "raman_active": false, "kinetic_energy": "Ag 83%"}, {"frequency_cm-1": 93, "symmetry": "Bu (⊥ b)", "relative_intensity": 1, "raman_active": false, "kinetic_energy": "F 44%, Ag 35%, O 19%"}, {"frequency_cm-1": 94, "symmetry": "Au (∥ b)", "relative_intensity": 4, "raman_active": false, "kinetic_energy": "Ag 39%, F 34%, O 21%"}, {"frequency_cm-1": 94, "symmetry": "Bg", "relative_intensity": null, "raman_active": true, "kinetic_energy": "O 59%, Ag 24%", "motion": "turns PO₃F groups"}, {"frequency_cm-1": 96, "symmetry": "Au (∥ b)", "relative_intensity": 0, "raman_active": false, "kinetic_energy": "Ag 84%"}, {"frequency_cm-1": 103, "symmetry": "Bu (⊥ b)", "relative_intensity": 2, "raman_active": false, "kinetic_energy": "Ag 72%, O 20%"}, {"frequency_cm-1": 107, "symmetry": "Ag", "relative_intensity": null, "raman_active": true, "kinetic_energy": "F 45%, O 32%, Ag 18%", "motion": "turns PO₃F groups"}, {"frequency_cm-1": 113, "symmetry": "Au (∥ b)", "relative_intensity": 0, "raman_active": false, "kinetic_energy": "F 50%, O 25%, Ag 17%"}, {"frequency_cm-1": 125, "symmetry": "Bu (⊥ b)", "relative_intensity": 4, "raman_active": false, "kinetic_energy": "Ag 72%, O 18%"}, {"frequency_cm-1": 127, "symmetry": "Ag", "relative_intensity": null, "raman_active": true, "kinetic_energy": "O 42%, P 20%, Ag 20%", "motion": "shifts PO₃F groups"}, {"frequency_cm-1": 133, "symmetry": "Au (∥ b)", "relative_intensity": 2, "raman_active": false, "kinetic_energy": "Ag 37%, O 35%"}, {"frequency_cm-1": 137, "symmetry": "Bg", "relative_intensity": null, "raman_active": true, "kinetic_energy": "F 58%, O 33%", "motion": "turns PO₃F groups"}, {"frequency_cm-1": 141, "symmetry": "Ag", "relative_intensity": null, "raman_active": true, "kinetic_energy": "F 43%, O 28%, Ag 18%"}, {"frequency_cm-1": 141, "symmetry": "Bg", "relative_intensity": null, "raman_active": true, "kinetic_energy": "F 45%, Ag 31%, O 15%"}, {"frequency_cm-1": 142, "symmetry": "Bu (⊥ b)", "relative_intensity": 7, "raman_active": false, "kinetic_energy": "F 40%, Ag 33%, O 15%"}, {"frequency_cm-1": 157, "symmetry": "Ag", "relative_intensity": null, "raman_active": true, "kinetic_energy": "O 58%, Ag 24%", "motion": "stretches Ag–O"}, {"frequency_cm-1": 160, "symmetry": "Bg", "relative_intensity": null, "raman_active": true, "kinetic_energy": "O 56%, Ag 27%, P 17%", "motion": "stretches Ag–O"}, {"frequency_cm-1": 164, "symmetry": "Bu (⊥ b)", "relative_intensity": 7, "raman_active": false, "kinetic_energy": "O 48%, Ag 23%, F 20%", "motion": "stretches Ag–O"}, {"frequency_cm-1": 177, "symmetry": "Au (∥ b)", "relative_intensity": 5, "raman_active": false, "kinetic_energy": "O 70%", "motion": "turns PO₃F groups"}, {"frequency_cm-1": 185, "symmetry": "Ag", "relative_intensity": null, "raman_active": true, "kinetic_energy": "O 59%, P 24%", "motion": "shifts PO₃F groups"}, {"frequency_cm-1": 188, "symmetry": "Bg", "relative_intensity": null, "raman_active": true, "kinetic_energy": "O 42%, Ag 24%, P 23%", "motion": "stretches Ag–O"}, {"frequency_cm-1": 188, "symmetry": "Bu (⊥ b)", "relative_intensity": 10, "raman_active": false, "kinetic_energy": "O 60%, Ag 18%", "motion": "stretches Ag–O"}, {"frequency_cm-1": 198, "symmetry": "Au (∥ b)", "relative_intensity": 3, "raman_active": false, "kinetic_energy": "O 54%, P 20%", "motion": "stretches Ag–O"}, {"frequency_cm-1": 227, "symmetry": "Au (∥ b)", "relative_intensity": 1, "raman_active": false, "kinetic_energy": "O 77%", "motion": "turns PO₃F groups"}, {"frequency_cm-1": 230, "symmetry": "Ag", "relative_intensity": null, "raman_active": true, "kinetic_energy": "O 83%", "motion": "turns PO₃F groups"}, {"frequency_cm-1": 232, "symmetry": "Bu (⊥ b)", "relative_intensity": 2, "raman_active": false, "kinetic_energy": "O 85%", "motion": "turns PO₃F groups"}, {"frequency_cm-1": 241, "symmetry": "Bg", "relative_intensity": null, "raman_active": true, "kinetic_energy": "O 82%", "motion": "turns PO₃F groups"}, {"frequency_cm-1": 362, "symmetry": "Ag", "relative_intensity": null, "raman_active": true, "kinetic_energy": "O 69%, F 30%", "motion": "bends PO₃F groups"}, {"frequency_cm-1": 363, "symmetry": "Au (∥ b)", "relative_intensity": 0, "raman_active": false, "kinetic_energy": "O 72%, F 27%", "motion": "bends PO₃F groups"}, {"frequency_cm-1": 369, "symmetry": "Bg", "relative_intensity": null, "raman_active": true, "kinetic_energy": "O 70%, F 29%", "motion": "bends PO₃F groups"}, {"frequency_cm-1": 370, "symmetry": "Bu (⊥ b)", "relative_intensity": 0, "raman_active": false, "kinetic_energy": "O 74%, F 25%", "motion": "bends PO₃F groups"}, {"frequency_cm-1": 382, "symmetry": "Ag", "relative_intensity": null, "raman_active": true, "kinetic_energy": "O 72%, F 27%", "motion": "bends PO₃F groups"}, {"frequency_cm-1": 390, "symmetry": "Au (∥ b)", "relative_intensity": 0, "raman_active": false, "kinetic_energy": "O 74%, F 24%", "motion": "bends PO₃F groups"}, {"frequency_cm-1": 396, "symmetry": "Bg", "relative_intensity": null, "raman_active": true, "kinetic_energy": "O 76%, F 21%", "motion": "bends PO₃F groups"}, {"frequency_cm-1": 402, "symmetry": "Bu (⊥ b)", "relative_intensity": 1, "raman_active": false, "kinetic_energy": "O 77%, F 21%", "motion": "bends PO₃F groups"}, {"frequency_cm-1": 493, "symmetry": "Bu (⊥ b)", "relative_intensity": 18, "raman_active": false, "kinetic_energy": "O 59%, P 23%, F 18%", "motion": "bends PO₃F groups"}, {"frequency_cm-1": 500, "symmetry": "Ag", "relative_intensity": null, "raman_active": true, "kinetic_energy": "O 61%, P 20%, F 18%", "motion": "bends PO₃F groups"}, {"frequency_cm-1": 500, "symmetry": "Au (∥ b)", "relative_intensity": 4, "raman_active": false, "kinetic_energy": "O 62%, P 21%, F 17%", "motion": "bends PO₃F groups"}, {"frequency_cm-1": 500, "symmetry": "Bg", "relative_intensity": null, "raman_active": true, "kinetic_energy": "O 61%, P 21%, F 18%", "motion": "bends PO₃F groups"}, {"frequency_cm-1": 512, "symmetry": "Bu (⊥ b)", "relative_intensity": 6, "raman_active": false, "kinetic_energy": "O 69%, P 23%", "motion": "bends PO₃F groups"}, {"frequency_cm-1": 516, "symmetry": "Au (∥ b)", "relative_intensity": 16, "raman_active": false, "kinetic_energy": "O 69%, P 23%", "motion": "bends PO₃F groups"}, {"frequency_cm-1": 517, "symmetry": "Ag", "relative_intensity": null, "raman_active": true, "kinetic_energy": "O 67%, P 24%", "motion": "bends PO₃F groups"}, {"frequency_cm-1": 517, "symmetry": "Bg", "relative_intensity": null, "raman_active": true, "kinetic_energy": "O 68%, P 23%", "motion": "bends PO₃F groups"}, {"frequency_cm-1": 521, "symmetry": "Bu (⊥ b)", "relative_intensity": 23, "raman_active": false, "kinetic_energy": "O 69%, P 22%", "motion": "bends PO₃F groups"}, {"frequency_cm-1": 528, "symmetry": "Au (∥ b)", "relative_intensity": 0, "raman_active": false, "kinetic_energy": "O 70%, P 16%", "motion": "bends PO₃F groups"}, {"frequency_cm-1": 530, "symmetry": "Ag", "relative_intensity": null, "raman_active": true, "kinetic_energy": "O 71%, P 16%", "motion": "bends PO₃F groups"}, {"frequency_cm-1": 535, "symmetry": "Bg", "relative_intensity": null, "raman_active": true, "kinetic_energy": "O 71%", "motion": "bends PO₃F groups"}, {"frequency_cm-1": 771, "symmetry": "Bu (⊥ b)", "relative_intensity": 51, "raman_active": false, "kinetic_energy": "F 58%, P 36%", "motion": "stretches P–F"}, {"frequency_cm-1": 790, "symmetry": "Ag", "relative_intensity": null, "raman_active": true, "kinetic_energy": "F 54%, P 35%", "motion": "stretches P–F"}, {"frequency_cm-1": 791, "symmetry": "Bg", "relative_intensity": null, "raman_active": true, "kinetic_energy": "F 54%, P 35%", "motion": "stretches P–F"}, {"frequency_cm-1": 804, "symmetry": "Au (∥ b)", "relative_intensity": 10, "raman_active": false, "kinetic_energy": "F 53%, P 32%", "motion": "stretches P–F"}, {"frequency_cm-1": 970, "symmetry": "Bu (⊥ b)", "relative_intensity": 26, "raman_active": false, "kinetic_energy": "O 88%", "motion": "stretches P–O symmetrically"}, {"frequency_cm-1": 979, "symmetry": "Bg", "relative_intensity": null, "raman_active": true, "kinetic_energy": "O 85%", "motion": "stretches P–O symmetrically"}, {"frequency_cm-1": 980, "symmetry": "Ag", "relative_intensity": null, "raman_active": true, "kinetic_energy": "O 85%", "motion": "stretches P–O symmetrically"}, {"frequency_cm-1": 986, "symmetry": "Au (∥ b)", "relative_intensity": 12, "raman_active": false, "kinetic_energy": "O 82%, P 17%", "motion": "stretches P–O symmetrically"}, {"frequency_cm-1": 1060, "symmetry": "Bg", "relative_intensity": null, "raman_active": true, "kinetic_energy": "O 55%, P 45%", "motion": "stretches P–O antisymmetrically"}, {"frequency_cm-1": 1064, "symmetry": "Bu (⊥ b)", "relative_intensity": 72, "raman_active": false, "kinetic_energy": "O 56%, P 44%", "motion": "stretches P–O antisymmetrically"}, {"frequency_cm-1": 1065, "symmetry": "Ag", "relative_intensity": null, "raman_active": true, "kinetic_energy": "O 55%, P 45%", "motion": "stretches P–O antisymmetrically"}, {"frequency_cm-1": 1073, "symmetry": "Au (∥ b)", "relative_intensity": 22, "raman_active": false, "kinetic_energy": "O 56%, P 44%", "motion": "stretches P–O antisymmetrically"}, {"frequency_cm-1": 1080, "symmetry": "Au (∥ b)", "relative_intensity": 74, "raman_active": false, "kinetic_energy": "O 56%, P 44%", "motion": "stretches P–O antisymmetrically"}, {"frequency_cm-1": 1080, "symmetry": "Ag", "relative_intensity": null, "raman_active": true, "kinetic_energy": "O 56%, P 44%", "motion": "stretches P–O antisymmetrically"}, {"frequency_cm-1": 1081, "symmetry": "Bu (⊥ b)", "relative_intensity": 100, "raman_active": false, "kinetic_energy": "O 56%, P 44%", "motion": "stretches P–O antisymmetrically"}, {"frequency_cm-1": 1090, "symmetry": "Bg", "relative_intensity": null, "raman_active": true, "kinetic_energy": "O 56%, P 44%", "motion": "stretches P–O antisymmetrically"}]}, "structure": {"cell": {"a": 9.35, "b": 5.446, "c": 14.825, "beta": 84.83}, "sites": [["Ag", "4a", 0, 0, 0], ["Ag", "4e", 0, 0.0336, 0.25], ["Ag", "8f", 0.1255, 0.4466, 0.6768], ["P", "8f", 0.1947, 0.4506, 0.883], ["O", "8f", 0.0802, 0.2547, 0.8751], ["O", "8f", 0.1539, 0.1491, 0.1146], ["O", "8f", 0.1839, 0.3364, 0.3176], ["F", "8f", 0.1571, 0.4339, 0.4805]], "relaxed_in": "r²SCAN", "starting_structure": "a measured one from the Crystallography Open Database"}, "ground_state": {"method": "r²SCAN", "program": "dft", "energy_above_hull_meV_per_atom": 4, "magnetic_order": "none"}, "notes_on_the_results": {"notes": ["The Born charges, as means over directions and each element's atoms, are 1.35 for Ag, 3.42 for P, −1.67 for O and −1.11 for F. A line's dipole needn't follow from the mean Born charges, since their principal values run from 0.98 to 1.78 for Ag, from −2.50 to −1.05 for O and from −1.98 to −0.62 for F."]}, "run_times": {"this_property": ["r²SCAN DFPT Γ-point phonons, permittivity and Born charges with their ground state (28 atoms, 72 k-points, further k-points of its own for the field's response): 6.0 min on 16 vCPUs (AMD EPYC)."]}}